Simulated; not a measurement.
{"formula": "C6H4CsNO3", "space_group": "P2_1/c", "property": "point defect", "of": {"defect": "N vacancy"}, "method": {"name": "DD-RSH-CAM supercell at one k-point, with the atoms held where r²SCAN+rVV10 left them after a search in PBEsol, and corrected for its size", "program": "VASP 6.6.1, with our DFT code for the band gap and the permittivities, and pydefect 0.10.1 for the correction", "known_error": "Seven anion vacancies' levels were 0.2 eV from measured ones on average."}, "notes": ["Charges from +3 to −1 were calculated, in a supercell of 120 atoms whose images lie 11.1 Å apart. There, at one mean-value k-point, away from Γ, VASP relaxed ten defect structures with PBEsol, and then, with r²SCAN+rVV10, the best at each charge that the defect held. A relaxation stops, often at its first step in the second functional, once it is predicted to gain under 4 meV more in the first or 8 meV in the second, and that gain is counted. One that runs out of steps may have up to 50 meV left. The size correction (after Kumagai and Oba) uses a static permittivity of 4.3 to 4.7 by axis.", "Only the nearest neighbours are listed, so longer bonds may be left out.", "In our tests on nine oxides of Zn, Cd or main-group metals, DD-RSH-CAM's gap was always wider than the measured one, by 0.7 eV on average. So this gap may be too wide, and levels may lie nearer one edge or both than is given.", "The remaining notes are on the crystal's structure and ground state.", "The gap in r²SCAN+rVV10 is typically 20 to 30% too narrow, by our tests."], "caution": "Some of these results are doubtful; see the notes after them.", "structure": {"cell": {"a": 8.124, "b": 7.637, "c": 11.691, "beta": 91.81}, "sites": [["Cs", "4e", 0.0095, 0.1448, 0.1293], ["C", "4e", 0.2112, 0.6348, 0.1298], ["C", "4e", 0.2638, 0.1539, 0.3862], ["C", "4e", 0.337, 0.0095, 0.3405], ["C", "4e", 0.3615, 0.2038, 0.93], ["C", "4e", 0.397, 0.6327, 0.1226], ["C", "4e", 0.4906, 0.0041, 0.6632], ["O", "4e", 0.1438, 0.4945, 0.1576], ["O", "4e", 0.1415, 0.7204, 0.6112], ["O", "4e", 0.3035, 0.0677, 0.9731], ["N", "4e", 0.4704, 0.7235, 0.5788], ["H", "4e", 0.131, 0.1659, 0.3904], ["H", "4e", 0.2613, 0.5952, 0.8044], ["H", "4e", 0.3979, 0.6213, 0.5483], ["H", "4e", 0.4294, 0.1172, 0.6975]], "relaxed_in": "r²SCAN+rVV10", "starting_structure": "a measured one from the Crystallography Open Database"}, "values": {"host_band_gap_eV": 5.58, "stable_charges": [1, 0, -1], "transition_levels": [{"charges": "+1/0", "above_valence_band_eV": 2.33, "below_conduction_band_eV": 3.24}, {"charges": "0/-1", "above_valence_band_eV": 3.84, "below_conduction_band_eV": 1.74}]}, "ground_state": {"method": "r²SCAN+rVV10", "program": "our DFT code", "energy_above_hull_meV_per_atom": 153, "magnetic_order": "none"}, "notes_on_the_results": {"notes": ["VASP then ran DD-RSH-CAM on three of the defect's structures and on the perfect cell, with the atoms held. Those are the states that were stable in r²SCAN or might become so, and the hybrid hasn't tested any other charge. The valence-band top is the perfect cell's highest level, moved by r²SCAN's step from its k-point to the true top, and the gap of 5.6 eV is DD-RSH-CAM's by our DFT code. DD-RSH-CAM's share of exact exchange falls from 100% at short range to 37% at long range, which is the inverse of the crystal's electronic permittivity, and is half way between at 0.4 Å.", "As the Fermi level rises through the gap, the defect's charge goes from +1 to 0, then −1. (+1/0) lies 2.33 eV above the valence-band top and 3.24 eV below the conduction-band bottom. (0/−1) lies 3.84 eV above the valence-band top and 1.74 eV below the conduction-band bottom.", "Counting from the valence-band top, the study from r²SCAN+rVV10's energies, in HSE06's gap of 3.8 eV, has (+1/0) at 1.16 eV; (0/−1) at 2.76 eV. That puts (+1/0) 2.62 eV and (0/−1) 1.01 eV below HSE06's conduction-band bottom.", "At a charge of +1, one O atom nearby moves 1.5 Å towards the site, and then has 1 C at 1.23 Å, and 4 atoms have between them formed 1 H–O bond of 1.01 Å and 1 C–C bond of 1.50 Å. At a charge of 0, with one unpaired electron and 71% of the atoms' spin on two C and one O, one O atom nearby moves 1.7 Å towards the site, and then has 1 H at 1.08 Å and 1 C at 1.32 Å, and 4 atoms have between them formed 1 H–O bond of 1.08 Å and 1 C–C bond of 1.44 Å. At a charge of −1, one O atom nearby moves 1.8 Å towards the site, and then has 1 H at 1.00 Å, and 4 atoms have between them formed 1 H–O bond of 1.00 Å and 1 C–C bond of 1.43 Å.", "At a charge of +1, DD-RSH-CAM leaves a force of 1.5 eV/Å, net of any in the perfect cell, on an atom, so that state might gain up to some tenths of an eV by relaxing.", "The remaining notes are on the crystal's structure and ground state.", "Its volume ends 5% smaller than in the measured structure from which it began."]}, "run_times": {"this_property": ["Our DFT code, r²SCAN DFPT permittivity and Born charges with their ground state (60 atoms, 18 k-points, further k-points of its own for the field's response): 25 s on 16 vCPUs (AMD EPYC).", "Our DFT code, RPA@r²SCAN dielectric matrix at one q-point with its ground state (60 atoms, 1 k-point, 3,024 empty bands, 100 eV screening cutoff): 5.0 min on 16 vCPUs (Intel Xeon).", "Our DFT code, DD-RSH-CAM single point (60 atoms, 18 k-points): 5.6 min on 32 vCPUs (Intel Xeon).", "Our DFT code, DD-RSH-CAM's screened stand-in single point with band energies (60 atoms, 18 k-points, bands at 4 k-points): 8.5 min on 32 vCPUs (Intel Xeon).", "Our DFT code, r²SCAN single point, 2 runs (60 atoms): 10 s (18 k-points) and 18 s (60 k-points) on 16 vCPUs (AMD EPYC).", "Our DFT code, r²SCAN single point with band energies, 4 runs (60 atoms): from 11 s (24 k-points, bands at 4 k-points) to 26 s (18 k-points, bands at 48 k-points) on 16 vCPUs (AMD EPYC), summing to 69 s.", "Our DFT code, HSE06 single point with band energies (60 atoms, 18 k-points, bands at 4 k-points): 5.3 min on 32 vCPUs (AMD EPYC).", "Our DFT code, r²SCAN DFPT Γ-point phonons, permittivity and Born charges with their ground state (60 atoms, 18 k-points, further k-points of its own for the field's response): 2.7 min on 16 vCPUs (AMD EPYC).", "pydefect, finite-size charge corrections, 11 runs: 2 to 4 s each on 4 vCPUs (AMD EPYC), summing to 32 s.", "Its runs, timed or not, include those on the perfect crystal, and the semilocal search for the defect's structures."]}}